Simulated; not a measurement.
{"formula": "K3Cd2SbO6", "space_group": "C2/m", "property": "point defect", "of": {"defect": "Cd on K's site", "site": ["K", "2a", 0, 0, 0]}, "method": {"name": "HSE06 supercell at one k-point, with the atoms held where r²SCAN left them after a search in PBEsol, and corrected for its size", "program": "VASP 6.6.1, with our DFT code for the band gap and the permittivities, and pydefect 0.10.1 for the correction"}, "notes": ["Charges from +1 to −1 were calculated, in a supercell of 60 atoms whose images lie 9.8 Å apart. There, at one mean-value k-point, away from Γ, VASP relaxed twelve defect structures with PBEsol, and then, with r²SCAN, the best at each charge that the defect held. A relaxation stops, often at its first step in the second functional, once it is predicted to gain under 4 meV more in the first or 8 meV in the second, and that gain is counted. One that runs out of steps may have up to 50 meV left. The size correction (after Kumagai and Oba) uses a static permittivity of 7.8 to 11.8 by axis. Of two sites it is on the one that is lowest at a charge of +1, by 0.01 eV in PBEsol. Its other charges were started only there, and on another site its levels may differ.", "VASP then ran HSE06 on three of the defect's structures and on the perfect cell, with the atoms held. Those are the states that were stable in r²SCAN or might become so, and the hybrid hasn't tested any other charge. The valence-band top is the perfect cell's highest level, moved by r²SCAN's step from its k-point to the true top, and the gap of 3.3 eV is HSE06's by our DFT code. These values leave out spin–orbit coupling, which hardly changes the ground state's gap.", "Only the nearest neighbours are listed, so longer bonds may be left out.", "The remaining notes are on the crystal's structure and ground state.", "The gap of an oxide of Zn, Cd, In or tetravalent Sn in r²SCAN is often half the real one."], "caution": "Some of these results are doubtful; see the notes after them.", "values": {"host_band_gap_eV": 3.33, "stable_charges": null, "transition_levels": [{"charges": "+1/-1", "above_valence_band_eV": null, "below_conduction_band_eV": null}]}, "structure": {"cell": {"a": 5.797, "b": 10.029, "c": 6.353, "beta": 107.64}, "sites": [["K", "2a", 0, 0, 0], ["K", "4g", 0, 0.324, 0], ["Cd", "4h", 0, 0.1659, 0.5], ["Sb", "2d", 0, 0.5, 0.5], ["O", "4i", 0.2735, 0, 0.6895], ["O", "8j", 0.2084, 0.3542, 0.6859]], "relaxed_in": "r²SCAN", "starting_structure": "a calculated one from the Alexandria database"}, "ground_state": {"method": "r²SCAN", "program": "our DFT code", "energy_above_hull_meV_per_atom": 0, "magnetic_order": "none"}, "notes_on_the_results": {"notes": ["The study in r²SCAN has these doubts. At a charge of −1, but for the move of the conduction-band bottom to HSE06's, electrons are bound hardly more deeply than in the perfect crystal, if at all, and may lie on the host. So that charge isn't counted. Whether a charge more negative than +1 is stable isn't known, since that turns on an energy that this method can't give. The hybrid ran only on its structures, so a level beside a charge of −1 isn't settled here either.", "As the Fermi level rises through the gap, the defect's charge seems to go from +1 to −1. (+1/−1) isn't settled, and came out 3.15 eV above the valence-band top and 0.18 eV below the conduction-band bottom. It takes more than one electron at once (negative U), and there the charge 0 lies 0.10 eV higher.", "Counting from the valence-band top, the study from r²SCAN's energies, in the same gap, has (+1/−1) at 3.12 eV. Not all of that study's levels are settled.", "At a charge of +1, it has 6 O at 2.33 to 2.86 Å, where K had 6 O at 2.63 to 2.88 Å. At a charge of −1, it has 6 O at 2.62 to 2.97 Å, where K had 6 O at 2.63 to 2.88 Å.", "HSE06 often makes so wide a gap too narrow, by a few tenths of an eV or, in the widest, by over 2 eV, so levels may lie further from one edge or both than is given, and one just inside the true gap may be missed."], "on_the_method": {"known_error": "This sort of defect wasn't checked systematically, but donors' levels deeper than 0.1 eV were 0.3 eV from measured ones on average, and anion vacancies' 0.5 eV."}}, "run_times": {"this_property": ["Our DFT code, r²SCAN single point (12 atoms, 60 k-points): 20 s on 4 vCPUs (Intel Xeon Platinum 8259CL).", "Our DFT code, HSE06 single point with band energies (12 atoms, 63 k-points, bands at 4 k-points): 2.4 min on 16 vCPUs (Intel Xeon).", "Our DFT code, r²SCAN single point with band energies (12 atoms, 5×5×5 k-mesh, bands at 4 k-points): 20 s on 4 vCPUs (Intel Xeon).", "Our DFT code, r²SCAN DFPT Γ-point phonons, permittivity and Born charges with their ground state (12 atoms, 100 k-points, further k-points of its own for the field's response): 39 s on 16 vCPUs (Intel Xeon).", "pydefect, finite-size charge corrections, 16 runs: 1 to 2 s each on 4 vCPUs (AMD EPYC), summing to 30 s.", "Its runs, timed or not, include those on the perfect crystal, and the semilocal search for the defect's structures."]}}